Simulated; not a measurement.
{"formula": "As4S3", "space_group": "Pnma", "property": "the elastic constants, and the bulk, shear and Young's moduli", "method": {"name": "small strains, starting from the crystal as relaxed in PBE+D3", "program": "our DFT code", "run_in": "PBE+D3", "as_run": ["Our DFT code strained the relaxed crystal, in PBE+D3."], "in_general": "The cell is strained slightly along each independent direction, its atoms are relaxed, and the elastic constants are read from the stresses, in the ground state's own method and magnetic order. The moduli are Hill's means for a dense polycrystal at 0 K. They say how a perfect crystal gives at first, and nothing of when it yields or breaks. Our DFT code, VASP or ABINIT gives the forces and stresses, and our own scripts fit the constants to them. Outside our DFT code they also relax the atoms, and they correct VASP's stress for its cutoff.", "caveats": ["The moduli of chains, molecules or separate atoms can depend strongly on how dispersion forces are treated. In our tests on seven such crystals, rVV10 multiplied r²SCAN's bulk modulus by 1.0 to 2.1, most in a noble gas and least in those with hydrogen bonds.", "Another known form has the same space group, so a measurement may be of that."]}, "notes": ["Our DFT code strained the relaxed crystal, in PBE+D3.", "The moduli of chains, molecules or separate atoms can depend strongly on how dispersion forces are treated. In our tests on seven such crystals, rVV10 multiplied r²SCAN's bulk modulus by 1.0 to 2.1, most in a noble gas and least in those with hydrogen bonds."], "structure": {"cell": {"a": 8.85, "b": 7.786, "c": 10.05}, "sites": [["As", "4c", 0.0372, 0.25, 0.0774], ["As", "4c", 0.1597, 0.25, 0.561], ["As", "8d", 0.1394, 0.5878, 0.7731], ["S", "4c", 0.4095, 0.25, 0.6145], ["S", "8d", 0.1676, 0.0315, 0.411]], "relaxed_in": "PBE+D3", "starting_structure": "a measured one from the Crystallography Open Database"}, "values": {"bulk_modulus_in_GPa": 12, "shear_modulus_in_GPa": 7, "Young's_modulus_in_GPa": 18}, "notes_on_the_results": {"notes": ["Elastic constants in GPa (atoms relaxed under strains of about 1%, x along a and y in the plane of a and b): C₁₁ = 22.0, C₁₂ = 8.6, C₁₃ = 7.7, C₂₂ = 16.0, C₂₃ = 10.6, C₃₃ = 18.4, C₄₄ = 9.8, C₅₅ = 11.9, C₆₆ = 8.7.", "A polycrystal, by Hill's mean: bulk modulus 12.2 GPa, shear modulus 7.3 GPa, Young's modulus 18.2 GPa, Poisson's ratio 0.25."]}, "run_times": {"this_calculation": ["Our DFT code, PBE+D3 relaxation in a fixed cell for the elastic constants, 7 runs (28 atoms, 36 k-points): from 7 s (1 step) to 80 s (6 steps) on 16 vCPUs, summing to 6.3 min."]}}